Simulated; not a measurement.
{"formula": "C10H16O2", "space_group": "P2_1", "property": "Bader charges", "method": {"name": "r²SCAN+rVV10, with Bader's analysis of the density", "program": "our DFT code", "known_error": "In our tests on over 100 crystals, our DFT code's and VASP's mean charges of an element differed by 0.01 e in the median, and by about 0.3 e at most, in perchlorates, where our DFT code's match a calculation with all the electrons."}, "notes": ["Sites are numbered by element in the order of the structure's list, and are given only where an element's atoms differ by 0.05 e or more.", "A Bader charge is not an oxidation state: in a salt it's usually smaller, and in an alloy it also counts how the atoms share the space.", "Our own script averages the atoms' charges, and gives any maximum of the density on a bond between two like atoms of a non-metal or metalloid to those atoms.", "The remaining notes are on the crystal's structure and ground state.", "In a crystal of molecules, the gap in r²SCAN+rVV10 was typically 35 to 45% narrower than by G₀W₀ in our tests."], "caution": "The crystal's structure or ground state is in some doubt; see the notes after the results.", "values": {"mean_charges_e": {"C": 0.14, "H": 0.05, "O": -1.14}, "charges_of_unlike_sites_e": {"C1": -0.03, "C2": 0.47, "C3": 0.58, "C4": 0.43, "C5": -0.02, "C6": 0.02, "C7": 0.02, "C8": -0.06, "C9": -0.03, "C10": 0.03, "H1": 0.0, "H2": 0.05, "H3": 0.01, "H4": 0.02, "H5": 0.62, "H6": 0.02, "H7": 0.01, "H8": 0.01, "H9": 0.05, "H10": 0.0, "H11": 0.01, "H12": 0.03, "H13": 0.0, "H14": 0.02, "H15": 0.02, "H16": 0.01, "O1": -1.18, "O2": -1.09}, "mean_basin_volumes_Å3": {"C": 8.3, "H": 6.3, "O": 15.1}}, "structure": {"cell": {"a": 8.431, "b": 5.915, "c": 8.703, "beta": 98.35}, "sites": [["C", "2a", 0.038, 0, 0.188], ["C", "2a", 0.1629, 0.2809, 0.3899], ["C", "2a", 0.1831, 0.057, 0.307], ["C", "2a", 0.3041, 0.3575, 0.1796], ["C", "2a", 0.252, 0.0422, 0.8029], ["C", "2a", 0.331, 0.1103, 0.2271], ["C", "2a", 0.3724, 0.6666, 0.7401], ["C", "2a", 0.4528, 0.4925, 0.176], ["C", "2a", 0.3991, 0.9072, 0.7911], ["C", "2a", 0.4887, 0.0742, 0.3337], ["H", "2a", 0.0121, 0.134, 0.1014], ["H", "2a", 0.0405, 0.3105, 0.4129], ["H", "2a", 0.0598, 0.843, 0.1281], ["H", "2a", 0.0669, 0.4756, 0.754], ["H", "2a", 0.2117, 0.7391, 0.3686], ["H", "2a", 0.2445, 0.2833, 0.5002], ["H", "2a", 0.2291, 0.3682, 0.0655], ["H", "2a", 0.1779, 0.9607, 0.8805], ["H", "2a", 0.1775, 0.0517, 0.6893], ["H", "2a", 0.3305, 0.0075, 0.1223], ["H", "2a", 0.2807, 0.2129, 0.8453], ["H", "2a", 0.2611, 0.6565, 0.6587], ["H", "2a", 0.3545, 0.5647, 0.842], ["H", "2a", 0.4369, 0.6671, 0.1375], ["H", "2a", 0.4864, 0.159, 0.4451], ["H", "2a", 0.5046, 0.8942, 0.359], ["O", "2a", 0.2092, 0.8853, 0.4208], ["O", "2a", 0.2048, 0.4547, 0.2889]], "relaxed_in": "r²SCAN+rVV10", "starting_structure": "a measured one from the Crystallography Open Database"}, "ground_state": {"method": "r²SCAN+rVV10", "program": "our DFT code", "energy_above_hull_meV_per_atom": 137, "magnetic_order": "none"}, "notes_on_the_results": {"notes": ["The remaining notes are on the crystal's structure and ground state.", "The crystal's relaxation moved far from the starting structure.", "Its volume ends 10% smaller and its cell's a ends 6% shorter than in the measured structure from which it began. The calculation leaves out thermal and zero-point expansion.", "Another structure of this formula, in space group C2/c, made of separate C₅H₈O molecules, lies 18 meV per atom below the crystal."]}, "run_times": {"this_property": ["Our DFT code, r²SCAN+rVV10 single point with Bader charges (56 atoms, 100 k-points): 28 s on 16 vCPUs (AMD EPYC)."]}}